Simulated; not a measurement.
{"formula": "K4(H2P2O7)2·H2O", "space_group": "C2/c", "property": "point defect", "of": {"defect": "F on O's site", "site": ["O", "4e", 0, 0.5009, 0.25]}, "method": {"name": "r²SCAN supercell at one k-point, searched from several starting structures in PBEsol, corrected for its size, and set against HSE06's band edges", "program": "VASP 6.6.1, with our DFT code for the band edges and the permittivity, and pydefect 0.10.1 for the correction"}, "notes": ["The remaining notes are on the crystal's structure and ground state.", "The gap in r²SCAN is typically 20 to 30% too narrow, by our tests."], "caution": "Some of these results are doubtful; see the notes after them.", "structure": {"cell": {"a": 18.031, "b": 6.925, "c": 14.262, "beta": 121.07}, "sites": [["K", "8f", 0.0164, 0.2233, 0.3961], ["K", "8f", 0.2232, 0.4079, 0.3711], ["H", "8f", 0.0494, 0.4122, 0.7868], ["H", "8f", 0.0911, 0.2983, 0.65], ["H", "8f", 0.1461, 0.2398, 0.9665], ["P", "8f", 0.1409, 0.0937, 0.7846], ["P", "8f", 0.1697, 0.4456, 0.0939], ["O", "4e", 0, 0.5009, 0.25], ["O", "8f", 0.0828, 0.1565, 0.6608], ["O", "8f", 0.1112, 0.4856, 0.1377], ["O", "8f", 0.1142, 0.1009, 0.3003], ["O", "8f", 0.148, 0.2394, 0.0389], ["O", "8f", 0.1444, 0.2548, 0.8581], ["O", "8f", 0.1751, 0.4044, 0.5224], ["O", "8f", 0.2354, 0.0826, 0.7962]], "relaxed_in": "r²SCAN", "starting_structure": "a calculated one from the Materials Project"}, "values": {"host_band_gap_eV": 7.12, "stable_charges": [1, -1], "transition_levels": [{"charges": "+1/-1", "above_valence_band_eV": 4.44, "below_conduction_band_eV": 2.68}], "formation_energy_with_fermi_level_at_valence_band_top_eV": {"+1": -2.68, "-1": 6.19}, "formation_energy_with_fermi_level_in_mid_gap_eV": 0.88, "growth_for_these_energies": {"favours_the_defect": "most", "chemical_potentials_from_elements_at_0_K_eV": {"F": -3.02, "O": -2.04}, "in_equilibrium_with": ["the phases into which the crystal would decompose, in its place", "H₂ gas at 1000 K and 1 bar", "solid KH₂PO₄ from the Materials Project", "solid KHPO₃F from the Materials Project"]}}, "ground_state": {"method": "r²SCAN", "program": "our DFT code", "energy_above_hull_meV_per_atom": 14, "magnetic_order": "none"}, "notes_on_the_results": {"notes": ["Charges from +1 to −1 were calculated, in a supercell of 116 atoms whose images lie 9.7 Å apart. There, at one mean-value k-point, away from Γ, VASP relaxed 13 defect structures with PBEsol, and then, with r²SCAN, the best at each charge that the defect held. A relaxation stops, often at its first step in the second functional, once it is predicted to gain under 4 meV more in the first or 8 meV in the second, and that gain is counted. One that runs out of steps may have up to 50 meV left. The size correction (after Kumagai and Oba) uses a static permittivity of 5.0 to 5.6 by axis. Of three sites it is on the one that is lowest at a charge of +1, by 0.29 and 0.58 eV in PBEsol. Its other charges were started only there, and on another site its levels may differ. Of the eight sites that O has, only three were calculated.", "Aligned by the mean electrostatic potential, HSE06's valence-band top lies 0.83 eV below r²SCAN's, and its conduction-band bottom 0.28 eV above r²SCAN's, whose gap is 6.01 eV with the supercell's settings. Unless it is said below, a deep level stays put while those edges move, so its depth changes by that edge's shift.", "The level (+1/−1) takes more than one electron at once (negative U), and there the charge 0 lies 1.58 eV higher.", "At a charge of +1, it has 2 H at 1.26 Å, where O had 2 H at 0.97 Å. At a charge of −1, it has 1 H at 1.82 Å and 2 K at 2.47 to 2.51 Å, where O had 2 H at 0.97 Å (of which 1 H is now 2.60 Å away), and lies 0.4 Å off the site, and one H atom has moved 1.7 Å away from the defect's site.", "These energies put the crystal 14 meV per atom above its competing phases of other formulas, which is within the functional's error, so it is taken as level with them, which narrows the chemical potentials' range or fixes them.", "With the Fermi level at the valence-band top, the formation energy is 3.33 eV at a charge of 0. By these runs that charge is never stable.", "F₂, H₂ and O₂ are taken as no richer than at 1000 K and 1 bar, and all else is at 0 K. With the Fermi level less than 2.68 eV above the valence-band top, or less than 0.92 eV below the conduction-band bottom, its energy is below zero, so it would form until it had pushed the Fermi level back. The supercell's shape and volume were held, and the strain around this F reaches its images, so the formation energies may be too high or too low.", "Only the nearest neighbours are listed, so longer bonds may be left out. HSE06 often makes so wide a gap too narrow, by a few tenths of an eV or, in the widest, by over 2 eV, so levels may lie further from one edge or both than is given, and one just inside the true gap may be missed. The edges' error also passes into the formation energies of charged states, and of those with a shallow or localised carrier."], "on_the_method": {"known_error": "Twenty donors' levels were 0.15 eV from measured ones on average, but the seven deeper than 0.1 eV were 0.4 off and the worst 1.4; formation energies were 0.5 eV off for Schottky and Frenkel pairs, nearly all in halides, and a like calculation of neutral oxygen vacancies was 0.8 eV off."}}, "run_times": {"this_property": ["Our DFT code, r²SCAN single point (58 atoms, 24 k-points): 20 s on 16 vCPUs (Intel Xeon).", "Our DFT code, HSE06 single point with band energies (58 atoms, 12 k-points, bands at 1 k-point): 8.8 min on 32 vCPUs (Intel Xeon).", "Our DFT code, r²SCAN single point with band energies (58 atoms, 30 k-points, bands at 4 k-points): 28 s on 16 vCPUs (Intel Xeon).", "Our DFT code, r²SCAN DFPT Γ-point phonons, permittivity and Born charges with their ground state (58 atoms, 24 k-points, further k-points of its own for the field's response): 7.4 min on 16 vCPUs (Intel Xeon).", "pydefect, finite-size charge corrections, 12 runs: 2 to 3 s each on 4 vCPUs, summing to 26 s.", "Its runs, timed or not, include those on the perfect crystal, and any on an element, but not those behind its hull of competing phases."]}}